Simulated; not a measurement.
{"material": "amorphous SiO₂/largely crystalline HfO₂ with an oxide layer of 75% Mg and 25% B", "family": "dipole layers between amorphous silica and largely crystalline hafnia", "design": {"dopant": "Mg", "codopant": "B", "share": 25}, "added_cations_1e14_per_cm2": {"B": 1.81, "Mg": 5.44}, "method": "Learned potentials made this structure. NEP89 quenched the two films, and PET-MAD relaxed them, and then, with every mass set to 25 u, melted the middle of the stack at 5000 K, held it at 3200 K for 4.5 ps, cooled it to 1400 K in 9 ps and then to 100 K, and relaxed it. r²SCAN at 500 eV (PAW, Γ point, dipole correction) then relaxed it for up to 12 steps, towards 0.12 eV/Å. Atoms tagged 0 stayed where the potentials put them, and those tagged 2 moved as one body. The undoped stacks' and crystalline oxides' values were calculated beforehand in the DFT code, with the same PAW files. A threshold shift is the vacuum step of a blank, which is the same stack with a layer of HfO₂, less this stack's.", "check_against_measurements": "This method missed its check: for six elements, differences between mean shifts were 0.32 V off, where 0.25 was allowed and predicting no change gives 0.44. That supports a large change's direction, and not its size. The other quantities are unchecked.", "limits": "There is no silicon channel, gate metal or fixed charge, and the layer was put at the interface by hand. The potentials have no explicit long-range electrostatics. PET-MAD's energies favour large dipoles more than r²SCAN's do, so it probably exaggerates differences between layers. The slab's free faces can set its gap. The melt's height is fixed by an assumed volume for each oxide, which the added thickness mostly repeats.", "note": "This is one small glass. Its step scatters from glass to glass by 0.6 to 1.2 V, depending on the layer, so only the mean of many is a prediction. A state's shares are as the DFT code divides it among the atoms, and another division would give other shares.", "zero_of_the_shifts": "The blank only adds HfO₂ to HfO₂, which should shift nothing, yet its vacuum step lies 0.26 ± 0.05 V from that of the stack with no layer, for an unknown cause. So the zero of these shifts is unsure by about that much, and those from the blank were mostly more negative than the measured ones. This layer's mean shift is negative from the blank and positive from the stack with no layer, so the calculation doesn't show which way it moves a threshold.", "threshold_shift_of_all_cells_V": {"mean": -0.248, "standard_error": 0.075, "cells": 127, "mean_from_the_stack_with_no_layer": 0.017}, "r2SCAN": {"vacuum_step_hafnia_less_silica_eV": -2.629, "slab_gap_eV": 3.114, "highest_filled_state_shares": {"Si": 0.04, "O": 0.95, "Hf": 0.0, "Mg": 0.01, "B": 0.0}, "lowest_empty_state_shares": {"Si": 0.0, "O": 0.4, "Hf": 0.6, "Mg": 0.0, "B": 0.0}, "threshold_shift_V": 0.716, "largest_force_left_eV_per_angstrom": 0.112, "dopants": {"B": {"effective_coordination_number": 2.96, "oxygen_bond_angstrom": 1.373, "share_of_its_oxygens_on_Si": 0.17, "share_of_its_oxygens_on_Hf": 0.83}, "Mg": {"effective_coordination_number": 4.04, "oxygen_bond_angstrom": 2.012, "share_of_its_oxygens_on_Si": 0.52, "share_of_its_oxygens_on_Hf": 0.74}}, "Si_O_Si_bridges": 41, "oxygens_on_one_Si": 14, "O_O_bonds": 0}, "structure_from_the_learned_potentials": {"cell_angstrom": [10.5, 10.5, 28.0], "elements": "Si Si O O O O Si Si O Si Si Si O O Si O O O O O Si Si Si O Si Si O O Si Si O Si O O O O O Si Si O O O O O O O O O O O Si O Si O O O Si O O O Si O O O O O O O O Si Si O O O O O O O O Hf Hf O Hf Hf O O Hf O O Hf Hf O O O Hf O O O O O O O Hf O O Hf Hf Hf Hf O O Hf Hf O O O Hf Hf O O O O O O Hf O O Hf Hf O O O O Hf O O Hf O O O Hf O Hf O O O Mg O Mg B O Mg Mg B O Mg O O O Mg O", "tags": "01010001011101111101010101100000111011110001101110110101101000011001101012222211222222211221121212121111111222211221222111212212121221111122111111111111111111111", "positions_angstrom": [[0.085, 1.847, 6.181], [1.084, 8.178, 9.258], [5.733, 1.923, 8.843], [3.591, 3.334, 9.671], [9.48, 2.924, 5.549], [9.494, 8.159, 6.12], [8.336, 3.964, 6.176], [8.389, 8.928, 12.048], [6.788, 7.422, 5.891], [3.186, 3.473, 11.236], [6.845, 1.889, 10.048], [5.056, 0.909, 15.022], [6.843, 3.628, 5.602], [1.937, 8.964, 10.455], [3.433, 8.464, 11.006], [3.202, 2.11, 12.018], [3.129, 7.287, 12.061], [0.423, 1.082, 13.859], [8.656, 5.58, 6.072], [5.097, 9.961, 15.746], [0.212, 9.227, 6.472], [0.199, 3.497, 11.106], [4.4, 2.756, 8.448], [9.552, 4.033, 12.143], [8.275, 7.118, 6.552], [8.624, 7.141, 9.725], [10.32, 7.215, 9.69], [4.267, 8.167, 5.109], [3.259, 9.254, 5.859], [3.869, 7.798, 8.228], [1.657, 8.867, 5.748], [5.261, 3.991, 5.863], [9.135, 2.262, 15.512], [8.286, 8.547, 10.506], [8.888, 7.735, 13.079], [4.216, 2.88, 5.238], [0.674, 9.17, 15.271], [5.702, 10.342, 12.178], [0.971, 7.625, 15.472], [7.063, 3.221, 11.075], [1.594, 2.156, 5.631], [10.28, 0.24, 5.984], [2.362, 7.375, 8.656], [4.455, 8.034, 9.741], [4.714, 6.217, 15.124], [8.092, 7.309, 8.173], [8.332, 1.674, 9.416], [1.657, 4.152, 11.251], [7.283, 4.016, 13.557], [3.715, 9.208, 7.43], [8.12, 3.282, 12.425], [9.571, 10.036, 12.183], [5.203, 6.975, 5.788], [6.907, 9.321, 12.605], [8.313, 3.641, 7.757], [8.532, 1.745, 12.762], [10.0, 1.048, 12.507], [0.012, 2.103, 7.782], [7.814, 5.997, 10.482], [4.516, 6.73, 7.228], [3.172, 1.799, 5.908], [5.078, 5.465, 5.163], [3.427, 1.845, 7.519], [4.215, 4.634, 11.798], [10.085, 3.739, 9.647], [3.462, 0.288, 5.352], [4.916, 3.97, 7.475], [4.316, 9.617, 11.769], [6.352, 0.682, 10.968], [9.313, 2.744, 8.65], [8.565, 7.754, 14.653], [0.502, 9.185, 8.09], [0.175, 4.439, 16.993], [4.357, 4.272, 21.078], [1.88, 2.516, 22.836], [4.689, 6.021, 22.89], [9.939, 2.514, 22.89], [1.881, 6.019, 22.836], [5.975, 9.671, 18.571], [9.295, 6.074, 17.607], [3.246, 9.518, 21.363], [7.129, 9.52, 22.834], [5.834, 7.767, 22.464], [0.583, 4.263, 22.465], [4.357, 0.769, 21.079], [1.829, 7.769, 20.877], [0.582, 7.765, 22.464], [0.348, 5.976, 18.997], [9.996, 8.052, 17.983], [0.585, 0.764, 22.466], [8.497, 9.517, 21.363], [2.828, 4.282, 17.004], [5.567, 5.892, 18.994], [9.609, 0.766, 21.078], [3.474, 5.81, 13.327], [7.08, 7.765, 20.877], [3.646, 1.743, 15.217], [1.88, 9.516, 22.836], [0.488, 2.608, 18.945], [7.131, 6.02, 22.837], [8.098, 4.262, 17.156], [2.865, 9.335, 19.131], [6.752, 4.184, 18.726], [5.971, 1.952, 15.913], [5.409, 4.331, 17.104], [1.457, 7.797, 18.825], [1.58, 4.321, 18.724], [3.246, 6.02, 21.363], [5.832, 0.767, 22.465], [4.688, 9.517, 22.89], [7.127, 2.516, 22.835], [4.198, 2.588, 17.168], [9.908, 0.314, 15.537], [9.94, 6.015, 22.888], [1.829, 4.268, 20.88], [5.0, 7.767, 17.355], [8.496, 2.514, 21.364], [8.497, 6.015, 21.362], [4.686, 2.521, 22.891], [8.435, 9.397, 19.247], [5.756, 2.306, 18.595], [0.345, 9.775, 19.106], [9.607, 4.263, 21.079], [8.248, 2.613, 19.207], [3.247, 2.52, 21.363], [7.079, 0.767, 20.878], [3.011, 2.706, 19.139], [5.832, 4.269, 22.466], [9.534, 2.611, 17.481], [7.077, 4.269, 20.88], [7.665, 7.4, 17.26], [1.829, 0.77, 20.878], [9.608, 7.766, 21.076], [6.57, 7.664, 18.827], [9.79, 6.94, 15.511], [8.134, 5.915, 19.256], [7.109, 0.783, 18.749], [1.849, 7.364, 16.865], [4.358, 7.769, 21.076], [9.939, 9.515, 22.889], [1.736, 0.881, 18.711], [8.393, 9.265, 15.26], [4.234, 5.938, 17.37], [2.92, 6.095, 19.054], [1.713, 6.567, 14.514], [2.506, 4.148, 14.008], [2.421, 2.172, 13.738], [5.606, 6.356, 13.025], [6.518, 8.697, 16.094], [5.831, 6.538, 14.327], [7.006, 7.119, 14.852], [1.485, 4.751, 15.485], [7.386, 3.227, 15.34], [9.686, 9.154, 18.73], [0.279, 1.869, 11.356], [4.223, 9.585, 17.592], [3.345, 0.802, 17.569], [0.574, 1.079, 16.96], [5.465, 0.793, 13.469], [6.295, 5.269, 11.512], [8.512, 0.734, 17.366]]}, "structure_after_r2SCAN": {"cell_angstrom": [10.5, 10.5, 28.0], "elements": "Si Si O O O O Si Si O Si Si Si O O Si O O O O O Si Si Si O Si Si O O Si Si O Si O O O O O Si Si O O O O O O O O O O O Si O Si O O O Si O O O Si O O O O O O O O Si Si O O O O O O O O Hf Hf O Hf Hf O O Hf O O Hf Hf O O O Hf O O O O O O O Hf O O Hf Hf Hf Hf O O Hf Hf O O O Hf Hf O O O O O O Hf O O Hf Hf O O O O Hf O O Hf O O O Hf O Hf O O O Mg O Mg B O Mg Mg B O Mg O O O Mg O", "tags": "01010001011101111101010101100000111011110001101110110101101000011001101012222211222222211221121212121111111222211221222111212212121221111122111111111111111111111", "positions_angstrom": [[0.085, 1.847, 6.181], [1.098, 8.196, 9.254], [5.733, 1.923, 8.843], [3.605, 3.363, 9.664], [9.48, 2.924, 5.549], [9.494, 8.159, 6.12], [8.336, 3.964, 6.176], [8.425, 8.983, 11.999], [6.788, 7.422, 5.891], [3.208, 3.522, 11.219], [6.858, 1.911, 10.027], [5.138, 1.034, 14.976], [6.843, 3.628, 5.602], [1.959, 8.997, 10.443], [3.461, 8.521, 10.984], [3.238, 2.168, 12.015], [3.182, 7.345, 12.047], [0.452, 1.165, 13.809], [8.656, 5.58, 6.072], [5.2, 10.104, 15.731], [0.212, 9.227, 6.472], [0.219, 3.553, 11.065], [4.4, 2.756, 8.448], [9.582, 4.086, 12.112], [8.275, 7.118, 6.552], [8.652, 7.161, 9.71], [10.342, 7.237, 9.704], [4.267, 8.167, 5.109], [3.259, 9.254, 5.859], [3.869, 7.798, 8.228], [1.657, 8.867, 5.748], [5.261, 3.991, 5.863], [9.248, 2.41, 15.466], [8.307, 8.583, 10.469], [8.977, 7.806, 13.025], [4.216, 2.88, 5.238], [0.747, 9.292, 15.208], [5.743, 10.377, 12.158], [1.058, 7.751, 15.408], [7.079, 3.257, 11.04], [1.594, 2.156, 5.631], [10.28, 0.24, 5.984], [2.362, 7.375, 8.656], [4.469, 8.063, 9.731], [4.803, 6.348, 15.098], [8.092, 7.309, 8.173], [8.351, 1.677, 9.425], [1.678, 4.2, 11.237], [7.317, 4.089, 13.503], [3.715, 9.208, 7.43], [8.144, 3.342, 12.375], [9.591, 10.106, 12.141], [5.203, 6.975, 5.788], [6.944, 9.349, 12.592], [8.313, 3.641, 7.757], [8.558, 1.811, 12.743], [10.02, 1.116, 12.46], [0.012, 2.103, 7.782], [7.856, 6.023, 10.486], [4.516, 6.73, 7.228], [3.172, 1.799, 5.908], [5.078, 5.465, 5.163], [3.427, 1.845, 7.519], [4.246, 4.688, 11.759], [10.086, 3.777, 9.616], [3.462, 0.288, 5.352], [4.916, 3.97, 7.475], [4.348, 9.667, 11.763], [6.398, 0.7, 10.952], [9.313, 2.744, 8.65], [8.651, 7.844, 14.59], [0.502, 9.185, 8.09], [0.27, 4.582, 16.962], [4.447, 4.428, 21.014], [1.97, 2.673, 22.772], [4.779, 6.178, 22.826], [10.029, 2.67, 22.827], [1.971, 6.175, 22.773], [6.044, 9.826, 18.586], [9.386, 6.22, 17.552], [3.336, 9.674, 21.299], [7.219, 9.676, 22.771], [5.924, 7.924, 22.401], [0.673, 4.42, 22.402], [4.447, 0.926, 21.015], [1.919, 7.925, 20.813], [0.672, 7.921, 22.4], [0.432, 6.131, 18.955], [10.08, 8.201, 17.926], [0.675, 0.921, 22.402], [8.587, 9.674, 21.299], [2.919, 4.442, 16.95], [5.659, 6.049, 18.938], [9.699, 0.922, 21.014], [3.553, 5.878, 13.287], [7.17, 7.921, 20.814], [3.728, 1.857, 15.182], [1.97, 9.673, 22.772], [0.587, 2.754, 18.891], [7.221, 6.176, 22.773], [8.19, 4.403, 17.102], [2.954, 9.488, 19.083], [6.843, 4.34, 18.661], [6.053, 2.09, 15.854], [5.501, 4.482, 17.058], [1.54, 7.948, 18.768], [1.675, 4.478, 18.667], [3.336, 6.177, 21.299], [5.922, 0.924, 22.401], [4.778, 9.674, 22.826], [7.217, 2.673, 22.771], [4.287, 2.747, 17.094], [9.967, 0.424, 15.494], [10.03, 6.172, 22.824], [1.919, 4.424, 20.816], [5.093, 7.928, 17.308], [8.586, 2.671, 21.3], [8.587, 6.172, 21.299], [4.776, 2.677, 22.827], [8.531, 9.553, 19.185], [5.855, 2.461, 18.523], [0.437, 9.924, 19.049], [9.697, 4.42, 21.015], [8.344, 2.751, 19.149], [3.337, 2.676, 21.299], [7.169, 0.923, 20.815], [3.108, 2.871, 19.082], [5.922, 4.425, 22.402], [9.632, 2.75, 17.427], [7.167, 4.425, 20.816], [7.743, 7.539, 17.201], [1.919, 0.926, 20.814], [9.698, 7.923, 21.012], [6.662, 7.821, 18.769], [9.882, 7.058, 15.464], [8.225, 6.073, 19.198], [7.187, 0.934, 18.678], [1.926, 7.505, 16.811], [4.448, 7.926, 21.012], [10.029, 9.671, 22.826], [1.821, 1.032, 18.647], [8.468, 9.355, 15.194], [4.336, 6.096, 17.315], [3.006, 6.249, 19.006], [1.801, 6.683, 14.469], [2.582, 4.228, 13.992], [2.453, 2.253, 13.721], [5.684, 6.384, 12.988], [6.589, 8.79, 15.999], [5.92, 6.612, 14.277], [7.103, 7.19, 14.793], [1.559, 4.88, 15.44], [7.489, 3.343, 15.28], [9.779, 9.305, 18.669], [0.297, 1.924, 11.308], [4.321, 9.741, 17.561], [3.445, 0.96, 17.538], [0.652, 1.191, 16.914], [5.532, 0.866, 13.43], [6.32, 5.301, 11.445], [8.579, 0.866, 17.288]]}, "run_times": ["melt and quench of 2 cells with the learned potential PET-MAD, 64 runs (161 atoms): 2,740 to 5,607 s each on 4 vCPUs (AMD EPYC, Intel Xeon).", "r²SCAN relaxation, 128 runs (161 atoms): 110 to 922 s each on 16 vCPUs (AMD EPYC, Intel Xeon).", "HSE06 single point, 4 runs (161 atoms): 529 to 701 s each on 16 vCPUs (AMD EPYC, Intel Xeon)."]}